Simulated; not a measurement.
{"formula": "SbO(SO4)", "space_group": "P-1", "property": "point defect", "of": {"defect": "S vacancy"}, "method": {"name": "r²SCAN supercell at one k-point, searched from several starting structures in PBEsol, corrected for its size, and set against HSE06's band edges", "program": "VASP 6.6.1, with our DFT code for the band edges and the permittivity, and pydefect 0.10.1 for the correction", "known_error": "Seven anion vacancies' levels were 0.6 eV from measured ones on average; formation energies were 0.5 eV off for Schottky and Frenkel pairs, nearly all in halides, and a like calculation of neutral oxygen vacancies was 0.8 eV off."}, "notes": ["Charges from +4 to −2 were calculated, in a supercell of 70 atoms whose images lie 10.5 Å apart. There, at one mean-value k-point, away from Γ, VASP relaxed 27 defect structures with PBEsol, and then, with r²SCAN, the best at each charge that the defect held. A relaxation stops, often at its first step in the second functional, once it is predicted to gain under 4 meV more in the first or 8 meV in the second, and that gain is counted. One that runs out of steps may have up to 50 meV left. The size correction (after Kumagai and Oba) uses a static permittivity of 11 to 35 by axis.", "The band edges are HSE06's, by our DFT code, 3.1 eV apart. Aligned by the mean electrostatic potential, HSE06's valence-band top lies 0.50 eV below r²SCAN's, and its conduction-band bottom 0.28 eV above r²SCAN's, whose gap is 2.32 eV with the supercell's settings. These values leave out spin–orbit coupling, which narrows the ground state's gap by 0.02 eV. Unless it is said below, a deep level stays put while those edges move, so its depth changes by that edge's shift.", "Each charge's spin was chosen at a k-point that splits degenerate levels, and in PBEsol unless another came close there, so a higher one may be the true one. Only the nearest neighbours are listed, so longer bonds may be left out.", "The remaining notes are on the crystal's structure and ground state.", "The gap in r²SCAN is typically 20 to 30% too narrow, by our tests."], "caution": "Some of these results are doubtful; see the notes after them.", "structure": {"cell": {"a": 5.172, "b": 5.684, "c": 7.596, "alpha": 67.92, "beta": 70.12, "gamma": 87.89}, "sites": [["Sb", "1a", 0, 0, 0], ["Sb", "1b", 0, 0, 0.5], ["S", "2i", 0.4087, 0.6263, 0.2353], ["O", "2i", 0.0981, 0.9508, 0.758], ["O", "2i", 0.3073, 0.77, 0.0644], ["O", "2i", 0.2821, 0.3309, 0.8555], ["O", "2i", 0.3072, 0.7179, 0.4006], ["O", "2i", 0.3337, 0.3542, 0.3036]], "relaxed_in": "r²SCAN", "starting_structure": "a calculated one from the Alexandria database"}, "values": {"stable_charges": null, "transition_levels": null, "formation_energy_with_fermi_level_at_valence_band_top_eV": null, "formation_energy_with_fermi_level_in_mid_gap_eV": null}, "ground_state": {"method": "r²SCAN", "program": "our DFT code", "energy_above_hull_meV_per_atom": 64, "magnetic_order": "none"}, "notes_on_the_results": {"notes": ["The defect's levels aren't settled, since at a charge of +2, +1, 0 and −1 the whole cell rearranged. Started from the same rearrangement, the perfect supercell gains nothing that matters in PBEsol, so the rearrangement is the defect's own, and reaches too far for this cell.", "The study goes on without counting those runs of the defect, so none of the numbers below is settled. That leaves no calculated state at a charge of +2, +1, 0 and −1, though one there may be stable. It may lie far lower, so any formation energy below may be far too high, and any charge beyond those that were calculated is a guess. As the Fermi level rises through the gap, the defect's charge goes from +4 to −2. (+4/−2) isn't settled: at a charge of +2, a state that holds its electron may be missing. The charge of +4 may not be stable at all, since the state at a charge of −1 may lie lower. The charge of −2 may not be stable at all, since the state at a charge of +1 may lie lower.", "At a charge of −2, one Sb atom nearby moves 1.7 Å towards the site, and then has 5 O at 1.87 to 2.16 Å, and 5 atoms have between them formed 2 O–O bonds of 1.44 Å and 1 O–Sb bond of 1.97 Å. At a charge of +4, with two unpaired electrons and 98% of the atoms' spin on two O, one O atom nearby moves 1.2 Å, and then has 1 O at 1.40 Å, while 5 other O atoms move 0.6 to 1.0 Å, and 4 atoms have between them formed 2 O–O bonds of 1.22 to 1.40 Å.", "Formation energy, not settled: 2.54 eV with the Fermi level in mid-gap (−0.87 eV at the valence-band top and −0.56 eV at the conduction-band bottom), with a chemical potential, counted from the element at 0 K, of −4.28 eV for S, in equilibrium with solid Sb₂O₅, solid Sb₂(SO₄)₃ from OQMD and solid Sb₂S₆O₂₁ from the Materials Project. By these energies the crystal can't form from O₂ at 1000 K and 1 bar (−1.10 eV for O), so, of the growths that its competing phases allow, the one that needs the least of that gas is taken, whether or not it is the best. Where the energy is below zero, the defect would form until it had moved the Fermi level. These energies put the crystal 64 meV per atom above its competing phases of other formulas, so it is taken as level with them, which narrows the chemical potentials' range or fixes them.", "At a charge of +4 the defect can capture an electron from the conduction-band bottom, which frees 1.93 eV. Its luminescence isn't settled, since its levels aren't, so these numbers are only for information. The atoms then move, by 4.4 amu^½ Å in mass-weighted distance, and give 0.48 eV to phonons, so the emission peaks at 1.44 eV. Of that relaxation, 0.04 eV is the correction for the cell's size, mostly for the ions' polarisation beyond it. The motion and its forces are only those within the cell. By the forces that set off that motion, the phonons' mean energy is 59 meV, and so the Huang–Rhys factor is 8.2. That makes the band 0.40 eV wide at half its height in the cold, and 0.44 eV at 300 K. The two states' parabolas cross 1.1 eV up, which is the classical barrier to capture without light. Any error in HSE06's gap passes into these energies. This capture is at the level (+4/+3), 1.17 eV above the valence-band top and 1.93 eV below the conduction-band bottom. That isn't among the levels above, since the state at a charge of +3 misses being stable by 0.09 eV where it comes nearest. In that state, with three unpaired electrons and 63% of the atoms' spin on two O, one O atom nearby moves 1.1 Å, and then has 1 O at 1.42 Å, while 3 other O atoms move 0.6 to 1.1 Å, and 4 atoms have between them formed 2 O–O bonds of 1.22 to 1.42 Å.", "At a charge of +4, 0, −1 and −2 at least one starting structure didn't settle, or rearranged the whole cell, and is left out.", "These further numbers aren't settled. States at a charge of +2, +1, 0 and −1 aren't counted, since the whole cell rearranged. If they are counted, then by r²SCAN's own states, at +4, +3, +2, +1, 0, −1 and −2, the metastable (0/−1) lies 0.56 eV above the valence-band top, the metastable (+2/+1) lies 0.58 eV above the valence-band top, (+4/−1) lies 0.94 eV above the valence-band top, the metastable (+3/+2) lies 1.35 eV above the valence-band top, (−1/−2) lies 1.28 eV below the conduction-band bottom, the uncounted state at a charge of +2 misses being stable by 0.65 eV, the uncounted state at a charge of +1 misses being stable by 0.29 eV and the uncounted state at a charge of 0 misses being stable by 0.38 eV. The formation energy in mid-gap is then 2.27 eV, under the conditions of growth that favour the defect most."]}, "run_times": {"this_property": ["Our DFT code, r²SCAN single point (14 atoms, 48 k-points): 11 s on 4 vCPUs (Intel Xeon).", "Our DFT code, HSE06 single point with band energies (14 atoms, 48 k-points, bands at 5 k-points): 60 s on 16 vCPUs (Intel Xeon).", "Our DFT code, r²SCAN single point with band energies (14 atoms, 120 k-points, bands at 4 k-points): 7 s on 16 vCPUs (Intel Xeon).", "Our DFT code, r²SCAN DFPT Γ-point phonons, permittivity and Born charges with their ground state (14 atoms, 84 k-points, further k-points of its own for the field's response): 68 s on 16 vCPUs (Intel Xeon).", "pydefect, finite-size charge corrections, 32 runs: 2 to 4 s each on 4 vCPUs, summing to 75 s.", "Its runs, timed or not, include those on the perfect crystal, and any on an element, but not those behind its hull of competing phases."]}}